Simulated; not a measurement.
{"formula": "Ba5Ta4O15", "space_group": "P-3m1", "property": "point defect", "of": {"defect": "interstitial O"}, "method": {"name": "DD-RSH-CAM supercell at one k-point, with the atoms held where r²SCAN left them after a search in PBEsol, and corrected for its size", "program": "VASP 6.6.1, with our DFT code for the band gap and the permittivities, and pydefect 0.10.1 for the correction", "known_error": "This sort of defect wasn't checked systematically, but donors' levels deeper than 0.1 eV were 0.4 eV from measured ones on average, and anion vacancies' 0.2 eV."}, "notes": ["Charges from +4 to −2 were calculated, in a supercell of 72 atoms whose images lie 10.0 Å apart. There, at one mean-value k-point, away from Γ, VASP relaxed 24 defect structures with PBEsol, and then, with r²SCAN, the best at each charge that the defect held. A relaxation stops, often at its first step in the second functional, once it is predicted to gain under 4 meV more in the first or 8 meV in the second, and that gain is counted. One that runs out of steps may have up to 50 meV left. The size correction (after Kumagai and Oba) uses a static permittivity of 19 to 49 by axis.", "Each charge's spin was chosen in PBEsol, at a k-point that splits degenerate levels, so a higher one may be the true one. Only its likeliest places were calculated, so a lower one may have been missed. Only the nearest neighbours are listed, so longer bonds may be left out.", "The remaining notes are on the crystal's structure and ground state.", "In a wide-gap oxide of Ti, V, Nb, Ta, Mo or W, the gap in r²SCAN is typically 0 to 15% below the measured edge of absorption, by our tests.", "With spin–orbit coupling a gap in r²SCAN is usually too narrow, so it needn't be nearer the real one than the gap without."], "caution": "Some of these results are doubtful; see the notes after them.", "structure": {"cell": {"a": 5.8, "c": 11.85}, "sites": [["Ba", "1a", 0, 0, 0], ["Ba", "2d", "1/3", "2/3", 0.2114], ["Ba", "2d", "1/3", "2/3", 0.5681], ["Ta", "2c", 0, 0, 0.3137], ["Ta", "2d", "1/3", "2/3", 0.8962], ["O", "3e", 0.5, 0, 0], ["O", "6i", 0.1633, 0.8367, 0.3859], ["O", "6i", 0.1689, 0.8311, 0.8093]], "relaxed_in": "r²SCAN", "starting_structure": "a measured one from the Crystallography Open Database"}, "values": {"host_band_gap_eV": 5.64, "stable_charges": [4, 3, 2, 0, -2], "further_charges_may_be_stable": true, "transition_levels": [{"charges": "+4/+3", "above_valence_band_eV": 0.45, "below_conduction_band_eV": 5.19}, {"charges": "+3/+2", "above_valence_band_eV": 1.13, "below_conduction_band_eV": 4.5}, {"charges": "+2/0", "above_valence_band_eV": 1.87, "below_conduction_band_eV": 3.76}, {"charges": "0/-2", "above_valence_band_eV": 4.36, "below_conduction_band_eV": 1.27}]}, "ground_state": {"method": "r²SCAN", "program": "our DFT code", "energy_above_hull_meV_per_atom": 0, "magnetic_order": "none"}, "notes_on_the_results": {"notes": ["VASP then ran DD-RSH-CAM on seven of the defect's structures and on the perfect cell, with the atoms held. Those are the states that were stable in r²SCAN or might become so, and the hybrid hasn't tested any other charge. The valence-band top is the perfect cell's highest level, moved by r²SCAN's step from its k-point to the true top, and the gap of 5.6 eV is DD-RSH-CAM's by our DFT code. These values leave out spin–orbit coupling, which narrows the ground state's gap by 0.11 eV. DD-RSH-CAM's share of exact exchange falls from 100% at short range to 23% at long range, which is the inverse of the crystal's electronic permittivity, and is half way between at 0.3 Å. Where a band edge is made of d levels whose shell isn't full, DD-RSH-CAM's gap can be far too wide: by 1 to 3 eV in the monoxides from MnO to NiO (Liu et al., 2020, J. Phys.: Condens. Matter 32, 015502). In our tests it is 0.7 eV too wide in TiO₂, whose shell is empty, and in LiCoO₂, whose cobalt has no moment, it is 6.5 eV where HSE06 gives 4.2.", "As the Fermi level rises through the gap, the defect's charge goes from +4 to +3, then +2, then 0, then −2. (+4/+3) lies 0.45 eV above the valence-band top and 5.19 eV below the conduction-band bottom. (+3/+2) lies 1.13 eV above the valence-band top and 4.50 eV below the conduction-band bottom. (+2/0) lies 1.87 eV above the valence-band top and 3.76 eV below the conduction-band bottom. It takes more than one electron at once, but there the charge +1 lies 0.05 eV higher, so near that a negative U isn't shown. (0/−2) lies 4.36 eV above the valence-band top and 1.27 eV below the conduction-band bottom. It takes more than one electron at once (negative U), and there the charge −1 lies 0.72 eV higher.", "Counting from the valence-band top, the study from r²SCAN's energies, in HSE06's gap of 4.5 eV, has (+4/+3) at 0.40 eV; (+3/+2) at 0.67 eV; (+2/+1) at 1.02 eV; (+1/0) at 1.15 eV; (0/−2) at 3.39 eV. That puts (+4/+3) 4.13 eV, (+3/+2) 3.86 eV, (+2/+1) 3.51 eV, (+1/0) 3.38 eV and (0/−2) 1.14 eV below HSE06's conduction-band bottom.", "At a charge of −2, it has 2 Ta at 1.92 Å. At a charge of 0, it has 1 O at 1.49 Å. At a charge of +2, it has 2 O at 1.47 to 1.51 Å. At a charge of +3, with one unpaired electron and 66% of the atoms' spin on two O, it has 2 O at 1.39 Å. At a charge of +4, it has 2 O at 1.42 Å.", "At a charge of +3, DD-RSH-CAM leaves a force of 3.1 eV/Å, net of any in the perfect cell, on an atom, so that state might gain up to some tenths of an eV by relaxing.", "In the study in r²SCAN, the last hole at a charge of +4 and +3 is bound hardly more deeply, if at all, than one that traps itself in the perfect crystal, which gains 0.68 eV with its self-interaction avoided. So it may belong or pass to the host, and those charges may not be stable."]}, "run_times": {"this_property": ["Our DFT code, r²SCAN DFPT permittivity and Born charges with their ground state (24 atoms, 36 k-points, further k-points of its own for the field's response): 17 s on 16 vCPUs (AMD EPYC).", "Our DFT code, RPA@r²SCAN dielectric matrix at one q-point with its ground state (24 atoms, 4 k-points, 1,440 empty bands, 150 eV screening cutoff): 47 s on 16 vCPUs (AMD EPYC).", "Our DFT code, DD-RSH-CAM single point (24 atoms, 36 k-points): 75 s on 16 vCPUs (AMD EPYC).", "Our DFT code, DD-RSH-CAM's screened stand-in single point with band energies (24 atoms, 36 k-points, bands at 1 k-point): 88 s on 16 vCPUs (AMD EPYC).", "Our DFT code, HSE06 single point with band energies (24 atoms, 36 k-points, bands at 1 k-point): 71 s on 16 vCPUs (AMD EPYC).", "Our DFT code, r²SCAN single point with band energies (24 atoms, 75 k-points, bands at 4 k-points): 15 s on 4 vCPUs (AMD EPYC).", "Our DFT code, r²SCAN DFPT Γ-point phonons, permittivity and Born charges with their ground state (24 atoms, 36 k-points, further k-points of its own for the field's response): 56 s on 16 vCPUs (AMD EPYC).", "pydefect, finite-size charge corrections, 31 runs: 2 to 4 s each on 4 vCPUs (AMD EPYC), summing to 85 s.", "Its runs, timed or not, include those on the perfect crystal, and the semilocal search for the defect's structures."]}}